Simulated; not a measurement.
{"formula": "Na2YPaS4", "space_group": "P2/m", "property": "Bader charges", "method": {"name": "r²SCAN, with Bader's analysis of the density", "program": "our DFT code", "known_error": "In our tests on over 100 crystals, our DFT code's and VASP's mean charges of an element differed by 0.01 e in the median, and by about 0.3 e at most, in perchlorates, where our DFT code's match a calculation with all the electrons."}, "notes": ["A Bader charge is not an oxidation state: in a salt it's usually smaller, and in an alloy it also counts how the atoms share the space.", "Our own script averages the atoms' charges, and gives any maximum of the density on a bond between two like atoms of a non-metal or metalloid to those atoms.", "Electrons between the atoms, as in an electride, count as an atom's unless the density has a maximum there.", "The values leave out spin–orbit coupling.", "The remaining notes are on the crystal's structure and ground state.", "Few compounds of Pa have been made, so a missing competing phase is likelier than usual.", "A partly filled 5f shell has several states in r²SCAN, and a calculation can end in one that is up to 0.1 eV per atom above the lowest, with another gap and another ranking of the magnetic orders.", "r²SCAN puts the filled 5f levels of protactinium too high and the empty ones too low, which can close a gap.", "r²SCAN can give a metal moments that are too large, or that the real one lacks, and can choose the wrong order."], "caution": "The crystal's structure or ground state is in some doubt; see the notes after the results.", "values": {"mean_charges_e": {"Na": 0.87, "Y": 1.97, "Pa": 2.01, "S": -1.43}, "mean_basin_volumes_Å3": {"Na": 9.3, "Y": 14.7, "Pa": 21.4, "S": 32.2}}, "structure": {"cell": {"a": 6.94, "b": 3.941, "c": 7.082, "beta": 108.75}, "sites": [["Na", "1a", 0, 0, 0], ["Na", "1e", 0.5, 0.5, 0], ["Y", "1f", 0, 0.5, 0.5], ["Pa", "1g", 0.5, 0, 0.5], ["S", "2m", 0.2424, 0, 0.7313], ["S", "2n", 0.2503, 0.5, 0.2645]], "relaxed_in": "r²SCAN", "starting_structure": "a calculated one from the Alexandria database"}, "ground_state": {"method": "r²SCAN", "program": "our DFT code", "energy_above_hull_meV_per_atom": 46, "magnetic_order": "antiferromagnetic"}, "notes_on_the_results": {"notes": ["The remaining notes are on the crystal's structure and ground state.", "The ground state's moments on protactinium are the spins alone, without the orbital moments that spin–orbit coupling brings. The real moments on protactinium, and their order, may be quite different, or they may vanish.", "Spin–orbit coupling takes the ground state's density of states at the Fermi level from 0.20 to 0.31 per eV per atom."]}, "run_times": {"this_property": ["Our DFT code, r²SCAN single point with Bader charges (16 atoms, 240 k-points, spin-polarised): 62 s on 16 vCPUs (Intel Xeon)."]}}